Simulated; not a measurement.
{"formula": "RhPt2B", "space_group": "Cm", "property": "optical response and colour of a metal", "method": {"name": "r²SCAN", "program": "dft", "known_error": "In our tests on 21 metals, its reflectance near 633 nm missed the measured one by 4 percentage points in the median, but by 19 to 28 in copper, TiN and AuAl₂, and in an earlier test by 38 in VN."}, "notes": ["The spectrum is that of independent particles, without local fields or spin–orbit coupling. The free electrons' damping isn't calculated, but taken as 0.1 eV. The transitions between bands are smeared by 0.1 eV, and their lifetimes, which would smooth peaks and dips, are left out.", "A reflectance is a flat surface's at normal incidence, and the colour is that of its mirror reflection in daylight. They and ε are means over polarisations. The film is free-standing and has that mean ε, and the sunlight is AM1.5G. The sphere is far smaller than the wavelength, and a value for a range is a mean over photon energy.", "The lowest plasmon is taken as the first energy at which ε₁ rises through zero with an ε₂ under 2, or under 5 if that zero is sharp. The strongest peak of energy loss can lie far higher. Over 8 eV ε₁ often grazes zero, so the plasmon can be many eV wide, and another zero could have counted. Its energy hasn't been tested against measurement."], "structure": {"cell": {"a": 9.137, "b": 2.793, "c": 4.784, "beta": 121.23}, "sites": [["Rh", "2a", 0, 0, 0], ["Pt", "2a", 0.1808, 0, 0.6752], ["Pt", "2a", 0.3627, 0, 0.365], ["B", "2a", 0.6764, 0, 0.0187]], "relaxed_in": "r²SCAN", "starting_structure": "a calculated one from the Alexandria database"}, "values": {"unscreened_plasma_energy_of_free_electrons_eV": 5.37, "least_unscreened_plasma_energy_over_polarisations_eV": 4.33, "polarisation_of_plasmon_and_onset": "in the direction in which the crystal conducts best", "lowest_plasmon_eV": 22.69, "interband_onset_eV": null, "reflectance_percent": {"450 nm": 56, "550 nm": 61, "633 nm": 65, "650 nm": 66}, "permittivity_at_633_nm": {"ε1": -9.6, "ε2": 20}, "interband_ε2": {"0.5 eV": 117, "0.75 eV": 66, "1 eV": 54, "1.25 eV": 38, "1.5 eV": 27, "2 eV": 19, "3 eV": 12, "5 eV": 7.2}, "plasmonic_quality_−ε1/ε2_at_633_nm": 0.49, "colour_CIELAB": {"L*": 82, "a*": 1, "b*": 5, "C*": 5}, "sunlight_absorbed_by_an_opaque_piece_percent": 32, "daylight_through_a_10_nm_film_percent": 24, "width_of_hyperbolic_range_eV": 0.0, "absorption_of_a_small_sphere_in_water_um2_per_um3": {"400 to 700 nm": 18, "700 to 1350 nm": 3.5}, "mean_interband_ε2_from_800_to_2500_nm": 55}, "ground_state": {"method": "r²SCAN", "program": "dft", "energy_above_hull_meV_per_atom": 87, "magnetic_order": "none"}, "notes_on_the_results": {"notes": ["The free electrons' plasma energy is 5.37 eV (6.7 along b, 4.8 at 13° from c and 4.3 at 44° from a). The plasmon is given for light polarised in the direction in which the crystal conducts best. That polarisation's ε₁ first rises through zero at 7.01 eV, but with an ε₂ of 4.9 that is too damped to count as a plasmon. With such a loss a zero counts only if its width is under a fifth of its energy, and this one's width is 4.67 eV. The lowest zero that is sharp, or has little loss, is the plasmon at 22.69 eV.", "For light polarised in the direction in which the crystal conducts best, the ε₂ of the transitions between bands is already over 1 at 0.3 eV, the lowest energy that is looked at, so no onset is given. A clear window, in which it stays under 1 just above the plasmon, is looked for only where the plasmon lies under 5 eV.", "At 633 nm, depending on the polarisation, the reflectance runs from 64 to 66%, a contrast of 2 points.", "The absorption of a small sphere of it in water has no strong, clear peak between 0.5 and 5 eV, but rises to 57 μm² per μm³ by 5 eV. The sphere's plasmon needs ε₁ near −3.5 and a small ε₂.", "From 3.68 eV to 8 eV, the highest that is looked at, ε₁ is negative for one polarisation and positive for another. But to count as hyperbolic it has to be larger in size than ε₂ in both, and no such range is 0.05 eV wide. Within that stretch it comes nearest at 4.60 eV, where ε is −2.0 + 7.6i along b and 1.6 + 7.5i at 12° from c."]}, "run_times": {"this_property": ["r²SCAN single point with independent-particle optics (4 atoms, 1,152 k-points, 63 bands, k·p interpolation between the k-points): 2.4 min on 4 vCPUs (Intel Xeon)."]}}